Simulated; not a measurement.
{"formula": "LaInO3", "space_group": "P6_3/mmc", "property": "electric field gradients and quadrupole couplings", "method": {"name": "r²SCAN", "program": "dft", "known_error": "In our tests on 74 crystals, 83 quadrupole couplings of various elements lay typically 10% from the measured ones, and within 25% four times in five, though small ones can be far off."}, "notes": ["The gradients are for atoms at rest. Vzz is the tensor's principal value of largest size. A coupling is the size of eQVzz/h, for the isotope's tabulated quadrupole moment Q (Stone, IAEA, INDC(NDS)-0833, 2021). A site's number counts its element's sites in the structure's order.", "Spin–orbit coupling is left out, which can move the gradients at and beside In. In our tests it moved some heavy elements' by next to nothing, and Bi's in Bi₂Se₃ by over half.", "The remaining notes are on the crystal's structure and ground state.", "The gap in r²SCAN is typically 20 to 30% too narrow, by our tests."], "structure": {"cell": {"a": 3.837, "c": 12.318}, "sites": [["La", "2a", 0, 0, 0], ["In", "2c", "1/3", "2/3", 0.25], ["O", "2b", 0, 0, 0.25], ["O", "4f", "1/3", "2/3", 0.0818]], "relaxed_in": "r²SCAN", "starting_structure": "a calculated one from the Alexandria database"}, "values": {"sites": {"La": {"Vzz_1e21_V_per_m2": 20.4, "asymmetry": 0.0, "isotope": "139La", "quadrupole_coupling_size_MHz": 102, "highest_NQR_line_MHz": 21.8}, "In": {"Vzz_1e21_V_per_m2": -16.8, "asymmetry": 0.0, "Vzz_axis": "along c (towards a neighbouring O)", "isotope": "115In", "quadrupole_coupling_size_MHz": 313, "highest_NQR_line_MHz": 52.1}, "O1": {"Vzz_1e21_V_per_m2": -7.34, "asymmetry": 0.0, "isotope": "17O", "quadrupole_coupling_size_MHz": 4.54, "highest_NQR_line_MHz": 1.36}, "O2": {"Vzz_1e21_V_per_m2": 5.36, "asymmetry": 0.0, "isotope": "17O", "quadrupole_coupling_size_MHz": 3.32, "highest_NQR_line_MHz": 0.996}}}, "ground_state": {"method": "r²SCAN", "program": "dft", "energy_above_hull_meV_per_atom": 30, "magnetic_order": "none"}, "notes_on_the_results": {"notes": ["By Löwdin's projections, In's p orbital along the axis of Vzz holds 0.43 electrons, and the two across it 0.38 each on average. These counts move charge from anions to cations, so they compare only between sites with like neighbours, and to about 0.03 electron. In our tests an imbalance of under 0.2 electron followed the gradient poorly.", "The remaining notes are on the crystal's structure and ground state.", "The crystal lies 30 meV per atom above another structure of this formula, a measured one (COD 2013696) in space group Pnma."]}, "run_times": {"this_property": ["r²SCAN single point with electric field gradients (10 atoms, 300 k-points): 7 s on 4 vCPUs (AMD EPYC).", "r²SCAN single point (10 atoms, 300 k-points): 7 s on 4 vCPUs (AMD EPYC).", "Together these used 56 vCPU-seconds."]}}